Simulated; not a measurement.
{"formula": "KNaV2O6", "space_group": "C2/c", "property": "dielectric response", "method": {"name": "r²SCAN perturbation theory, at 0 K", "program": "dft", "known_error": "In our tests against measurements, in r²SCAN, electronic permittivities under 5, in transition metals' compounds, were typically 10% off (4 crystals), and static ones under 20 were 4% off (85, mostly measured at room temperature)."}, "notes": ["The indices and the reflectance, at normal incidence, hold well below the gap and above the vibrations, and the polarisability is by Clausius and Mossotti's relation. A single permittivity is a mean over directions, and the single index and the reflectance follow from the mean electronic permittivity. The principal indices are listed lowest first, and the birefringence is their spread.", "Tensors have x along a and y in the plane of a and b, and a Born tensor is that of the atom at its site's listed position, with a row for each direction of the field. An element's sites are numbered in the structure's order.", "The listed frequencies are harmonic, at Γ and transverse, with each degenerate set given once. Stability away from Γ wasn't calculated.", "The remaining notes are on the crystal's structure and ground state.", "In a chromate or an alkali metal's vanadate, the gap in r²SCAN can be too wide, as four were by 15 to 23% in our tests."], "values": {"static_permittivity": 6.7, "electronic_permittivity": 3.09, "ionic_permittivity": 3.61, "refractive_index": 1.76, "principal_refractive_indices": [1.678, 1.738, 1.856], "birefringence": 0.179, "reflectance_below_the_gap": 0.076, "electronic_polarisability_Å3_per_formula_unit": 14.6, "static_permittivity_tensor": [[6.73, 0, -0.88], [0, 5.49, 0], [-0.88, 0, 7.89]], "electronic_permittivity_tensor": [[2.84, 0, -0.12], [0, 3.02, 0], [-0.12, 0, 3.42]], "born_charges_e": [{"site": "K", "mean": 1.21, "tensor": [[1.36, 0, 0.08], [0, 1.15, 0], [0.06, 0, 1.11]]}, {"site": "Na", "mean": 1.28, "tensor": [[1.44, 0, 0.2], [0, 1.3, 0], [0.18, 0, 1.09]]}, {"site": "V", "mean": 3.63, "tensor": [[2.85, -0.36, -0.41], [0.42, 3.34, 0.07], [-0.36, 0.15, 4.71]]}, {"site": "O1", "mean": -1.35, "tensor": [[-2.28, 0, -0.36], [-0.26, -0.8, -0.17], [-0.41, -0.03, -0.95]]}, {"site": "O2", "mean": -2.14, "tensor": [[-1.07, -0.43, 0.8], [-0.36, -1.52, 1.33], [0.79, 1.84, -3.83]]}, {"site": "O3", "mean": -1.39, "tensor": [[-0.9, 0.69, -0.18], [0.52, -2.24, 0.31], [-0.14, 0.27, -1.02]]}], "infrared_active_frequencies_cm-1": [66, 100, 126, 149, 152, 164, 172, 177, 198, 206, 218, 225, 254, 280, 331, 348, 354, 364, 384, 500, 546, 665, 829, 940, 945, 966, 983], "permittivity_that_each_adds": [0.53, 0.11, 0.07, 0.24, 0.11, 0.27, 0.14, 0.03, 0.1, 0.39, 0.05, 0.03, 0.02, 0.04, 0.19, 0.01, 0.0, 0.0, 0.05, 0.02, 0.01, 0.84, 0.16, 0.01, 0.14, 0.06, 0.0], "other_optical_frequencies_cm-1": [47, 81, 88, 89, 114, 126, 133, 133, 165, 184, 195, 206, 222, 238, 242, 247, 262, 328, 354, 363, 378, 381, 525, 564, 664, 851, 937, 950, 953, 989], "highest_polar_longitudinal_frequency_cm-1": 1018}, "structure": {"cell": {"a": 10.572, "b": 10.009, "c": 5.797, "beta": 104.45}, "sites": [["K", "4e", 0, 0.1962, 0.25], ["Na", "4e", 0, 0.5945, 0.25], ["V", "8f", 0.214, 0.0857, 0.7788], ["O", "8f", 0.1254, 0.4137, 0.1497], ["O", "8f", 0.153, 0.0148, 0.0161], ["O", "8f", 0.1562, 0.2367, 0.7154]], "relaxed_in": "r²SCAN", "starting_structure": "a measured one from the Crystallography Open Database"}, "ground_state": {"method": "r²SCAN", "program": "dft", "energy_above_hull_meV_per_atom": 0, "magnetic_order": "none"}, "notes_on_the_results": {"notes": ["Of the 3.61 that the ions add to the mean permittivity, 0.84 comes from the vibration at 665 cm⁻¹ (kinetic energy 80% O and 20% V), 0.53 from that at 66 cm⁻¹ (49% K and 38% O) and 0.39 from that at 206 cm⁻¹ (65% Na and 32% O). The polar vibrations' mean frequency, weighted by what each adds and taken over inverse squares, is 139 cm⁻¹.", "The lowest optical vibration's kinetic energy is 37% V, 34% K and 28% O, and the highest one's 79% O and 21% V.", "The structure's symmetry forbids piezoelectricity."]}, "run_times": {"this_property": ["r²SCAN DFPT Γ-point phonons, permittivity and Born charges with their ground state (20 atoms, 36 k-points, further k-points of its own for the field's response): 34 s on 16 vCPUs (AMD EPYC)."]}}